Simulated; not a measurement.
{"formula": "Sr2Pd4Ge3As", "space_group": "P-4m2", "property": "relaxed structure and formation energy", "method": {"name": "r²SCAN", "program": "dft", "known_error": "On alloys and other crystals with few anions or none in our tests, it missed measured formation enthalpies by 0.05 eV per atom and volumes by 1.5% on average. Its competing phases and elements may have used any of our builds. Put on one zero, their energies agreed within 0.13 meV per atom in nine of ten, but about one magnetic run in fifty ended in another state."}, "notes": ["A learned potential took the relaxation's first steps, and DFT finished it. No distortion of lower symmetry was looked for, except any that an order of spins or orbitals brings, so the crystal may be unstable against one.", "The hull is built from a list of measured and predicted phases of these elements, in the same method. Most of those were relaxed by a learned potential and then loosely by DFT, which in a few left the potential's cell as it was.", "In our tests the cohesive energies of 22 transition metals missed by 0.4 eV per atom on average, and a compound carries its elements' errors in proportion.", "The states at the Fermi level are averaged over about 0.1 eV.", "A label such as Pd1 counts that element's sites, in the structure's order.", "Our list of phases has no other structure of this formula, so none was compared."], "values": {"formation_energy_eV_per_atom": -0.738, "energy_above_hull_meV_per_atom": 46, "cohesive_energy_eV_per_atom": 4.19, "band_gap_eV": 0.0, "states_at_fermi_level_per_eV_per_atom": 0.44, "unenhanced_sommerfeld_coefficient_mJ_per_K2_per_mol_of_atoms": 1.04, "density_g_per_cm3": 7.45, "volume_Å3_per_atom": 19.92, "magnetic_order": "none", "dimensions_of_bonding": 3, "is_polar": false, "nearest_neighbours_Å": {"Pd–Ge": 2.53, "Pd–As": 2.57, "Sr–Ge": 3.31}, "neighbours": {"Sr": "6 Ge (2 at 3.31 and 4 at 3.43 Å), 2 As at 3.31 Å and 8 Pd (4 at 3.37 and 4 at 3.39 Å) [1 more Ge at 3.74 Å]", "Pd1 and Pd2": "4 Ge at 2.53 Å, 4 Pd at 3.16 Å and 4 Sr at 3.39 Å", "Pd3": "3 Ge (1 at 2.54 and 2 at 2.57 Å), 2 As at 2.57 Å and 4 Sr at 3.37 Å", "Ge1": "4 Pd at 2.57 Å, 4 As at 3.16 Å and 4 Sr at 3.31 Å", "Ge2": "5 Pd (4 at 2.53 and 1 at 2.54 Å) and 4 Sr at 3.43 Å [1 more Sr at 3.74 Å]", "As": "4 Pd at 2.57 Å, 4 Ge at 3.16 Å and 4 Sr at 3.31 Å"}, "shortest_distances_of_other_pairs_Å": {"Ge–Ge": 3.96}, "lowest_mixture_of_other_formulas": [{"formula": "SrPd5Ge3", "space_group": "Pnma", "share_of_atoms": 0.45, "formation_energy_eV_per_atom": -0.655, "structure_is_by_analogy": true}, {"formula": "Sr4GeAs4", "space_group": "P-43n", "share_of_atoms": 0.225, "formation_energy_eV_per_atom": -1.186, "structure_is_from": "the Materials Project"}, {"formula": "SrPd2Ge2", "space_group": "I4/mmm", "share_of_atoms": 0.188, "formation_energy_eV_per_atom": -0.731, "structure_is_from": "the Materials Project"}, {"formula": "SrPd6Ge4", "space_group": "P-6m2", "share_of_atoms": 0.138, "formation_energy_eV_per_atom": -0.617, "structure_is_from": "Alexandria"}], "energy_above_that_mixture_meV_per_atom": 46}, "structure": {"cell": {"a": 4.464, "c": 9.998}, "sites": [["Sr", "2g", 0, 0.5, 0.2549], ["Pd", "1a", 0, 0, 0], ["Pd", "1b", 0.5, 0.5, 0], ["Pd", "2g", 0, 0.5, 0.6265], ["Ge", "1c", 0.5, 0.5, 0.5], ["Ge", "2g", 0, 0.5, 0.8806], ["As", "1d", 0, 0, 0.5]], "relaxed_in": "r²SCAN", "before_relaxation": {"source": "a calculated one from the Alexandria database", "space_group": "P-4m2", "cell": {"a": 4.467, "c": 10.221}, "sites": [["Sr", "2g", 0, 0.5, 0.2537], ["Pd", "1a", 0, 0, 0], ["Pd", "1b", 0.5, 0.5, 0], ["Pd", "2g", 0, 0.5, 0.6293], ["Ge", "1c", 0.5, 0.5, 0.5], ["Ge", "2g", 0, 0.5, 0.8789], ["As", "1d", 0, 0, 0.5]]}}, "notes_on_the_results": {"notes": ["Through its 4 As, Ge1 shares edges with 4 Ge, and corners with 4 Ge (Ge–As–Ge 180°). That count leaves out Sr and Pd.", "The formation energy is relative to fcc Sr (ferromagnetic in r²SCAN, unlike the real metal; the moments lower that metal by about 8 meV per Sr atom), fcc Pd (ferromagnetic in r²SCAN, unlike the real metal; the moments lower that metal by about 10 meV per Pd atom), diamond Ge and black As (not its usual form).", "No lower state came from starting with parallel spins."]}, "run_times": {"relaxation_and_ground_state": ["The learned potential PET-MAD, first guess at the structure, which DFT may not use (10 atoms): 15 s on 4 vCPUs (AMD EPYC).", "r²SCAN single point, 5 runs (10 atoms): from 15 s (75 k-points, spin-polarised) to 31 s (432 k-points) on 4 vCPUs (AMD EPYC), summing to 1.8 min.", "r²SCAN relaxation (10 atoms, 196 k-points, 4 steps): 13 s on 16 vCPUs (AMD EPYC).", "r²SCAN single point with band energies (10 atoms, 256 k-points, bands at 115 k-points): 17 s on 16 vCPUs (AMD EPYC).", "Together these used 16 vCPU-minutes."]}}